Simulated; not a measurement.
{"formula": "LaPd5Al2", "space_group": "Immm", "property": "plasma frequency and Fermi velocity", "method": {"name": "r²SCAN", "program": "The DFT code and BoltzTraP2 26.3.1", "known_error": "In our tests on 28 metals, its plasma frequencies missed the measured ones by 13% in the median and were mostly too high, most of all in the magnets Fe and FeSn, at 1.7 and 2.6 times the measured."}, "notes": ["BoltzTraP2 interpolated the bands from 250 irreducible k-points. The sums over the Fermi surface are at 300 K, without spin–orbit coupling. The plasma frequency is Drude's, unscreened. All electrons are taken to have one mean free path λ, which isn't calculated. Correlations that make electrons heavier are left out."], "values": {"plasma_frequency_eV": 4.23, "rms_fermi_velocity_1e5_m_per_s": 4.94, "resistivity_times_mean_free_path_1e-16_ohm_m2": 15.2, "lowest_plasma_frequency_eV": 3.55, "highest_plasma_frequency_eV": 5.14, "resistivity_times_mean_free_path_along_best_axis_1e-16_ohm_m2": 11.4, "resistivity_times_mean_free_path_along_worst_axis_1e-16_ohm_m2": 20.4}, "structure": {"cell": {"a": 3.962, "b": 6.97, "c": 10.205}, "sites": [["La", "2a", 0, 0, 0], ["Pd", "2d", 0.5, 0, 0.5], ["Pd", "8l", 0, 0.1981, 0.3546], ["Al", "4j", 0.5, 0, 0.2648]], "relaxed_in": "r²SCAN", "starting_structure": "a calculated one from the Alexandria database"}, "ground_state": {"method": "r²SCAN", "program": "dft", "energy_above_hull_meV_per_atom": 97, "magnetic_order": "none"}, "notes_on_the_results": {"notes": ["The plasma frequency is 5.14 eV along b, 3.83 along a and 3.55 along c, with a root mean square of 4.23. On their own k-mesh, these sums have 0.49 states per eV and atom at the Fermi level.", "The resistivity times λ is 11.4 × 10⁻¹⁶ Ω m² along b, 16.4 along a and 20.4 along c, with a harmonic mean of 15.2.", "The remaining notes are on the crystal's structure and ground state.", "The crystal lies 97 meV per atom above another structure of this formula, one built by analogy with a form of CePd₅Al₂, in space group I4/mmm."]}, "run_times": {"this_property": ["r²SCAN single point with band energies (8 atoms, 320 k-points, bands at 98 k-points): 27 s on 4 vCPUs (Intel Xeon).", "r²SCAN single point with band energies, 2 runs (8 atoms, 320 k-points): 14 s (bands at 250 k-points) and 20 s (bands at 320 k-points) on 16 vCPUs (Intel Xeon).", "BoltzTraP2, band interpolation and Boltzmann transport, 2 runs (8 atoms, 4 bands): 6 s (98 irreducible k-points) and 6 s (250 irreducible k-points) on 4 vCPUs (AMD EPYC).", "Together these used 12 vCPU-minutes."]}}